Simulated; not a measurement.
{"formula": "NdCoGa", "space_group": "Pnma", "property": "phonon-limited electrical resistivity", "method": {"name": "An attempt at harmonic phonons and their coupling to each spin's electrons by linear response in PBEsol, without spin–orbit coupling", "program": "our DFT code", "known_error": "It leaves out magnons and disorder of the spins, and in our tests it gave 0.24 to 0.79 times the measured resistivities of seven magnets that are ordered at 300 K, and Fe's current a polarisation of 21%, against 77% measured in a film (arXiv:2412.20531), but no crystal in those tests has 4f moments."}, "notes": ["It's in PBEsol since we don't run r²SCAN's linear response on magnets.", "The remaining notes are on the crystal's structure and ground state.", "Nd is calculated as trivalent, with its 4f electrons held in the core, so their moment and levels are left out. Its PAW file is pslibrary's, regenerated with an added f projector that was set by agreement with VASP.", "r²SCAN puts the magnetic metals Cr, Fe and Co too low in energy beside many of their compounds, so one that has been made can seem unstable, most of all where that element is among its competing phases.", "A non-collinear magnetic order, of which none was calculated, may be lower.", "r²SCAN can give a metal moments that are too large, or that the real one lacks, and can choose the wrong order."], "caution": "The crystal's structure or ground state is in some doubt; see the notes after the results.", "structure": {"cell": {"a": 7.536, "b": 4.557, "c": 6.794}, "sites": [["Nd", "4c", 0.0352, 0.25, 0.1857], ["Co", "4c", 0.3587, 0.25, 0.9321], ["Ga", "4c", 0.187, 0.25, 0.615]], "relaxed_in": "r²SCAN", "starting_structure": "a calculated one from the Materials Project"}, "values": {"resistivity_300K_microohm_cm": null}, "ground_state": {"method": "r²SCAN", "program": "our DFT code", "energy_above_hull_meV_per_atom": 75, "magnetic_order_without_4f_moments": "antiferromagnetic"}, "notes_on_the_results": {"notes": ["No value is given. PBEsol loses its moments, so the response would be of another state than the ground state's. Either state may be the real one.", "The remaining notes are on the crystal's structure and ground state.", "The crystal's relaxation moved far from the starting structure.", "In its magnetic order, a distortion shifts atoms by up to 0.01 Å, which is averaged out in the structure that is given."]}, "run_times": {"this_property": ["Our DFT code, PBEsol single point (24 atoms, 24 k-points, spin-polarised): 2.4 min on 4 vCPUs (Intel Xeon).", "Our DFT code, PBEsol single point (24 atoms, 200 k-points, spin-polarised): 2.2 min on 16 vCPUs (Intel Xeon).", "Our DFT code, PBEsol relaxation, 2 runs (24 atoms): 2.8 min (80 k-points, 11 steps) and 3.3 min (200 k-points, 4 steps) on 16 vCPUs (Intel Xeon).", "Together these used 2.4 vCPU-hours."]}}